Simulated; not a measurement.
{"formula": "Sr4Bi2O", "space_group": "I4/mmm", "property": "shifts of the vibrations at Γ with pressure", "method": {"name": "harmonic modes at Γ, from force constants by displacements in r²SCAN+rVV10, in cells with 2% less and more volume, with the shape and atoms relaxed", "program": "The DFT code, with our own scripts for the modes and their slopes", "known_error": "In our tests on 14 insulators without moments, half of 62 measured slopes, all under 10 cm⁻¹ per GPa, were met within 0.4, and nine in ten within 1.1."}, "notes": ["A Grüneisen parameter is −d ln ν/d ln V, and a slope is that times the frequency over the bulk modulus, both at zero pressure and 0 K.", "A line whose frequency is imaginary or zero is given no shift.", "In our tests, two codes' Grüneisen parameters differed by up to 0.15 for lines above 170 cm⁻¹, and mostly by up to 0.4 for those from 90 to 150, and none under 90 was compared. For a line near 90 cm⁻¹ that pressure softens fast, they were −5.9 and −4.4.", "Polar modes are taken at their transverse frequencies.", "A negative frequency is an imaginary one.", "Wavevectors q are in the reciprocal axes of the conventional cell.", "The vibrations are calculated without spin–orbit coupling, which can shift them with such heavy atoms.", "The remaining notes are on the crystal's structure and ground state.", "Without spin–orbit coupling, the gap in r²SCAN+rVV10 of a compound of Pb, Bi or Po can be far wider than the real one, as it is in PbTe and Bi₂Te₃.", "With spin–orbit coupling a gap in r²SCAN+rVV10 is usually too narrow, so it needn't be nearer the real one than the gap without."], "caution": "Some of these results are doubtful; see the notes after them.", "values": {"highest_mode_slope_cm-1_per_GPa": null, "highest_mode_gruneisen_parameter": null, "least_gruneisen_parameter_of_modes_from_50_cm-1": null, "modes": [{"frequency_cm-1": -33, "symmetry": "A2u", "allowed_in": "infrared", "gruneisen_parameter": null, "slope_cm-1_per_GPa": null, "kinetic_energy_and_motion": "Sr 56%, O 42%; stretches Sr–O"}, {"frequency_cm-1": 56, "symmetry": "Eg", "allowed_in": "Raman", "gruneisen_parameter": null, "slope_cm-1_per_GPa": null, "kinetic_energy_and_motion": "Bi 83%, Sr 17%"}, {"frequency_cm-1": 86, "symmetry": "Eu", "allowed_in": "infrared", "gruneisen_parameter": null, "slope_cm-1_per_GPa": null, "kinetic_energy_and_motion": "Sr 68%, Bi 32%"}, {"frequency_cm-1": 86, "symmetry": "A1g", "allowed_in": "Raman", "gruneisen_parameter": null, "slope_cm-1_per_GPa": null, "kinetic_energy_and_motion": "Bi 92%"}, {"frequency_cm-1": 91, "symmetry": "Eu", "allowed_in": "infrared", "gruneisen_parameter": null, "slope_cm-1_per_GPa": null, "kinetic_energy_and_motion": "Sr 84%"}, {"frequency_cm-1": 95, "symmetry": "B2u", "allowed_in": "neither Raman nor infrared", "gruneisen_parameter": null, "slope_cm-1_per_GPa": null, "kinetic_energy_and_motion": "Sr 100%"}, {"frequency_cm-1": 97, "symmetry": "Eg", "allowed_in": "Raman", "gruneisen_parameter": null, "slope_cm-1_per_GPa": null, "kinetic_energy_and_motion": "Sr 83%, Bi 17%"}, {"frequency_cm-1": 108, "symmetry": "A2u", "allowed_in": "infrared", "gruneisen_parameter": null, "slope_cm-1_per_GPa": null, "kinetic_energy_and_motion": "Sr 50%, Bi 45%"}, {"frequency_cm-1": 110, "symmetry": "A1g", "allowed_in": "Raman", "gruneisen_parameter": null, "slope_cm-1_per_GPa": null, "kinetic_energy_and_motion": "Sr 92%"}, {"frequency_cm-1": 159, "symmetry": "Eu", "allowed_in": "infrared", "gruneisen_parameter": null, "slope_cm-1_per_GPa": null, "kinetic_energy_and_motion": "Sr 97%"}, {"frequency_cm-1": 217, "symmetry": "A2u", "allowed_in": "infrared", "gruneisen_parameter": null, "slope_cm-1_per_GPa": null, "kinetic_energy_and_motion": "O 51%, Sr 49%; stretches Sr–O"}, {"frequency_cm-1": 290, "symmetry": "Eu", "allowed_in": "infrared", "gruneisen_parameter": null, "slope_cm-1_per_GPa": null, "kinetic_energy_and_motion": "O 94%; stretches Sr–O"}], "bulk_modulus_GPa": 43, "percent_change_of_axes_for_1_percent_of_volume": {"a": 0.31, "c": 0.38}}, "structure": {"cell": {"a": 5, "c": 17.445}, "sites": [["Sr", "4c", 0, 0.5, 0], ["Sr", "4e", 0, 0, 0.1668], ["Bi", "4e", 0, 0, 0.361], ["O", "2a", 0, 0, 0]], "relaxed_in": "r²SCAN+rVV10", "starting_structure": "a calculated one from the Open Quantum Materials Database"}, "ground_state": {"method": "r²SCAN+rVV10", "program": "dft", "energy_above_hull_meV_per_atom": 0, "magnetic_order": "none"}, "notes_on_the_results": {"notes": ["An imaginary frequency means that in r²SCAN+rVV10 the crystal would distort along that vibration. Moving the atoms along the vibration at 33i cm⁻¹ would lower the space group to I4mm.", "No shift counts as a value, since the structure is unstable as calculated.", "Its harmonic spectrum, by frozen waves, has a mode of 42i cm⁻¹ at q = (1/2, 0, 1/2), so the crystal may distort at 0 K, and all of this is for the undistorted structure."]}, "run_times": {"this_property": ["r²SCAN+rVV10 relaxation in a fixed cell, 5 runs (7 atoms, 243 k-points): from 5 s (1 step) to 9 s (3 steps) on 16 vCPUs (AMD EPYC), summing to 39 s.", "r²SCAN+rVV10 finite-difference Γ-point phonons with their ground state, 4 runs (7 atoms): from 27 s (100 k-points) to 80 s (392 k-points) on 16 vCPUs (AMD EPYC), summing to 4.2 min.", "Together these used 77 vCPU-minutes."]}}